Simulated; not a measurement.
{"formula": "CrVO3", "space_group": "P1", "property": "altermagnetism and spin splitting", "method": {"name": "r²SCAN+U (U = 1 eV on Cr and 1 eV on V)", "program": "dft", "known_error": "Its classing of a given order agreed with a second analysis for all 137 antiferromagnets in our tests, so it is as sure as the calculated order and structure."}, "notes": ["In the calculated order, spins are opposed in all of the Cr1–V2 pairs at 2.72 Å and in all of the Cr3–V1 pairs at 2.74 Å. An element's sites are numbered as they come in the structure. The real crystal's pattern can be another.", "The remaining notes are on the crystal's structure and ground state.", "In our tests on oxides, the gap in r²SCAN with a U missed measured ones by 0.5 eV on average, and was about as often too wide as too narrow.", "r²SCAN+U can choose the wrong magnetic order, or give one to a crystal that really has none."], "values": {"is_altermagnet": false, "largest_spin_moment_within_a_sphere_μB": 2.42}, "structure": {"cell": {"a": 4.986, "b": 5.442, "c": 8.65, "alpha": 105.16, "beta": 90.11, "gamma": 117.6}, "sites": [["Cr", "1a", 0, 0, 0], ["Cr", "1a", 0.0406, 0.0845, 0.3441], ["Cr", "1a", 0.5403, 0.0845, 0.8477], ["Cr", "1a", 0.7475, 0.4951, 0.2466], ["V", "1a", 0.2445, 0.4906, 0.7494], ["V", "1a", 0.2978, 0.5914, 0.0976], ["V", "1a", 0.4963, 0.9924, 0.4993], ["V", "1a", 0.7939, 0.5908, 0.5982], ["O", "1a", 0.0502, 0.793, 0.4468], ["O", "1a", 0.0454, 0.7942, 0.1452], ["O", "1a", 0.0899, 0.7945, 0.7985], ["O", "1a", 0.4517, 0.287, 0.0466], ["O", "1a", 0.4885, 0.2924, 0.7045], ["O", "1a", 0.4937, 0.2909, 0.3939], ["O", "1a", 0.5525, 0.7961, 0.6454], ["O", "1a", 0.5499, 0.7959, 0.9518], ["O", "1a", 0.5915, 0.7857, 0.2958], ["O", "1a", 0.949, 0.2911, 0.5455], ["O", "1a", 0.9893, 0.2897, 0.8954], ["O", "1a", 0.9919, 0.2904, 0.2]], "relaxed_in": "r²SCAN+U (U = 1 eV on Cr and 1 eV on V)", "starting_structure": "a calculated one from the Materials Project"}, "ground_state": {"method": "r²SCAN+U", "program": "dft", "energy_above_hull_meV_per_atom": 7, "magnetic_order": "antiferromagnetic"}, "notes_on_the_results": {"notes": ["It isn't an altermagnet, since a translation takes one spin's atoms to the other's, which makes the two spins' bands the same at every k-point. None of the orders that were searched is one."]}}